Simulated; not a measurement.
{"material": "amorphous TiO₂ on InGaAs₂", "family": "amorphous insulators on silicon, germanium and other cubic channels", "design": {"channel": "InGaAs2", "host": "Ti", "guest": null, "share": 0.5, "nitrogen": 0}, "what": "one periodic stack of amorphous TiO₂ and InGaAs₂(001), with two interfaces", "formula": "Ga24In24Ti48As40O108", "method": "A stack is periodic, with two abrupt interfaces on InGaAs₂(001), and has no native oxide, interlayer, hydrogen or fixed charge. Both of the channel's faces end in Ga and In. The insulator has just enough extra anions to take the electrons of the faces' cut bonds. The channel is an unstrained, ordered cell of eight atoms, and not a random alloy. The insulator was melted and quenched between the faces by the learned potential PET-MAD, with every mass set to 25 u, under restraints that keep the channel whole, its back bonds free of anions, the anions apart and the film unpolarised. Then r²SCAN relaxed it for up to about eight steps at one k-point, with the channel's inner planes held, and lined up the two sides by the potentials at their atoms. The insulator's edges are medians over 6 cells of the glass alone, which PET-MAD quenched and r²SCAN relaxed. They are from PBE0 with 1/ε∞ of exact exchange, in one snapshot of PET-MAD's zero-point and 300 K vibrations. The channel's edges are HSE06's at r²SCAN's lattice, with the valence edge raised as spin–orbit coupling raises r²SCAN's. The code is our DFT code, but for the channel's lattice and spin–orbit shift and the glass's ε∞, which are VASP's.", "check_against_measurements": {"summary": "This method failed its check, against internal photoemission from one group on 12 channels and photoemission from seven groups on silicon. Between channels, a change in the insulator's conduction edge over the channel's valence edge was 0.68 eV off (root mean square), where 0.5 was allowed and predicting no change gives 0.70. A change of insulator was 0.69 eV off for electrons, against 0.64, and 0.87 for holes, against 0.92. Without silica, both were about twice as far off as predicting no change. Against internal photoemission, the conduction edges of insulators other than silica lay 0.5 eV too low on silicon, on average, and 0.5 eV too high on germanium. Barriers for holes were 0.7 eV too high on average, and Al₂O₃'s and HfO₂'s on silicon 0.9 to 2.3 eV too high. Nine of the alloy channels weren't compared, SiGe among them. The channel's gap, which the barrier for electrons subtracts, is unchecked, as are the density, the permittivity and the bonds.", "properties": {}}, "caveats": ["The potential feels no long-range field, and it sets where the ions near the interface end up, and so the interface's dipole. Melting eight pairs again in r²SCAN moved their mean barriers by up to 0.7 eV, and the standard errors leave that out.", "A stack has a gap if r²SCAN gives it over 0.3 eV at its one k-point. The others are averaged in, and the mean is unsound if they are the majority.", "By our own rule, a cell is partly crystallised if its cations' strongest Bragg peak is over half a perfect crystal's. Glassy ones have 0.15 to 0.4 of it, and some lie between.", "The hybrid's gaps of these glasses can miss those of real films by about 2 eV either way. Silica's is 9.9 eV against a measured 8.9 (Afanas'ev and Stesmans, 2000)."], "this_stack": {"electron_barrier_ev": 1.459, "hole_barrier_ev": 2.681, "r2scan_gap_at_one_k_point_ev": 1.203}, "mean_of_all_stacks": {"electron_barrier_ev": 1.386, "hole_barrier_ev": 2.753, "percent_with_a_gap": 100.0}, "partly_crystallised": false, "strongest_bragg_peak_of_the_cations": 0.185, "mean_atom_of_the_channel_faces": {"bonds_to_insulator_anions": 2.312, "bonds_to_insulator_cations": 0.375, "bonds_along_the_face": 0.0, "share_with_under_four_bonds": 0.0}, "largest_force_left_ev_angstrom": 0.4, "quench_ps": 13.8, "structure_from_learned_potential": {"lattice_angstrom": [[11.782, 0.0, 0.0], [0.0, 11.782, 0.0], [0.0, 0.0, 31.265]], "sites_fractional": [["Ga", 0.0184, 0.033, 0.4776], ["In", 0.2757, 0.2242, 0.4742], ["Ga", 0.0186, 0.4989, 0.462], ["In", 0.2605, 0.7714, 0.4583], ["Ga", 0.4989, 0.9772, 0.4583], ["In", 0.7935, 0.3072, 0.4804], ["Ga", 0.4546, 0.4912, 0.4777], ["In", 0.8011, 0.7376, 0.4864], ["As", 0.1307, 0.3562, 0.4248], ["As", 0.392, 0.1187, 0.4171], ["As", 0.1025, 0.8894, 0.4242], ["As", 0.3874, 0.6249, 0.4227], ["As", 0.6141, 0.3839, 0.4341], ["As", 0.882, 0.1385, 0.4322], ["As", 0.6362, 0.8494, 0.4282], ["As", 0.8909, 0.6274, 0.4216], ["Ga", 0.0022, 0.2505, 0.3784], ["In", 0.246, 0.9999, 0.3751], ["Ga", 0.9987, 0.7534, 0.3759], ["In", 0.2473, 0.4951, 0.3775], ["Ga", 0.5078, 0.257, 0.3783], ["In", 0.7489, 0.9981, 0.381], ["Ga", 0.511, 0.7523, 0.3772], ["In", 0.7451, 0.5009, 0.3793], ["As", 0.1151, 0.125, 0.3297], ["As", 0.385, 0.375, 0.3297], ["As", 0.1151, 0.625, 0.3297], ["As", 0.385, 0.875, 0.3297], ["As", 0.6151, 0.125, 0.3297], ["As", 0.885, 0.375, 0.3297], ["As", 0.6151, 0.625, 0.3297], ["As", 0.885, 0.875, 0.3297], ["Ga", 0.0, 0.0, 0.2826], ["In", 0.25, 0.25, 0.2826], ["Ga", 0.0, 0.5, 0.2826], ["In", 0.25, 0.75, 0.2826], ["Ga", 0.5, 0.0, 0.2826], ["In", 0.75, 0.25, 0.2826], ["Ga", 0.5, 0.5, 0.2826], ["In", 0.75, 0.75, 0.2826], ["As", 0.1151, 0.375, 0.2355], ["As", 0.385, 0.125, 0.2355], ["As", 0.1151, 0.875, 0.2355], ["As", 0.385, 0.625, 0.2355], ["As", 0.6151, 0.375, 0.2355], ["As", 0.885, 0.125, 0.2355], ["As", 0.6151, 0.875, 0.2355], ["As", 0.885, 0.625, 0.2355], ["Ga", 0.0, 0.25, 0.1884], ["In", 0.25, 0.0, 0.1884], ["Ga", 0.0, 0.75, 0.1884], ["In", 0.25, 0.5, 0.1884], ["Ga", 0.5, 0.25, 0.1884], ["In", 0.75, 0.0, 0.1884], ["Ga", 0.5, 0.75, 0.1884], ["In", 0.75, 0.5, 0.1884], ["As", 0.1151, 0.125, 0.1413], ["As", 0.385, 0.375, 0.1413], ["As", 0.1151, 0.625, 0.1413], ["As", 0.385, 0.875, 0.1413], ["As", 0.6151, 0.125, 0.1413], ["As", 0.885, 0.375, 0.1413], ["As", 0.6151, 0.625, 0.1413], ["As", 0.885, 0.875, 0.1413], ["Ga", 0.0081, 0.9983, 0.095], ["In", 0.2588, 0.2392, 0.0914], ["Ga", 0.0018, 0.5043, 0.0923], ["In", 0.2468, 0.7519, 0.0921], ["Ga", 0.5012, 0.9992, 0.0932], ["In", 0.7439, 0.2559, 0.0939], ["Ga", 0.5026, 0.4997, 0.0951], ["In", 0.7595, 0.7401, 0.0952], ["As", 0.1251, 0.3783, 0.0477], ["As", 0.3916, 0.1114, 0.0396], ["As", 0.1245, 0.8866, 0.0425], ["As", 0.3874, 0.6184, 0.0479], ["As", 0.6165, 0.3874, 0.0442], ["As", 0.8833, 0.1208, 0.0533], ["As", 0.6239, 0.8666, 0.0516], ["As", 0.887, 0.6291, 0.0413], ["Ga", 0.9786, 0.2659, 0.0115], ["In", 0.2801, 0.9653, 0.9819], ["Ga", 0.9814, 0.7844, 0.9991], ["In", 0.277, 0.4778, 0.9976], ["Ga", 0.4983, 0.263, 0.9989], ["In", 0.7634, 0.9823, 0.0048], ["Ga", 0.518, 0.7332, 0.0052], ["In", 0.7512, 0.5066, 0.9903], ["O", 0.9247, 0.4214, 0.4992], ["O", 0.6931, 0.3701, 0.8301], ["O", 0.3196, 0.6238, 0.8181], ["O", 0.5956, 0.975, 0.8256], ["O", 0.9709, 0.77, 0.5207], ["Ti", 0.7046, 0.2468, 0.589], ["O", 0.3551, 0.3756, 0.4936], ["O", 0.8098, 0.0493, 0.8832], ["O", 0.0272, 0.2923, 0.6767], ["O", 0.3434, 0.7681, 0.5973], ["O", 0.0912, 0.8008, 0.596], ["O", 0.1166, 0.6031, 0.4868], ["O", 0.6314, 0.7624, 0.7761], ["O", 0.4526, 0.5107, 0.5395], ["O", 0.645, 0.005, 0.9523], ["O", 0.1412, 0.1256, 0.5007], ["Ti", 0.0826, 0.095, 0.7523], ["O", 0.6083, 0.7978, 0.9065], ["O", 0.0084, 0.9932, 0.7878], ["O", 0.8611, 0.9324, 0.6183], ["O", 0.4812, 0.74, 0.539], ["O", 0.9992, 0.9917, 0.5367], ["Ti", 0.1129, 0.1372, 0.9271], ["O", 0.4429, 0.639, 0.896], ["Ti", 0.5041, 0.0824, 0.8478], ["O", 0.8755, 0.8756, 0.9696], ["O", 0.4637, 0.454, 0.8386], ["O", 0.4326, 0.2421, 0.8816], ["O", 0.5556, 0.2856, 0.5513], ["Ti", 0.9162, 0.9897, 0.9245], ["O", 0.8842, 0.3735, 0.9865], ["O", 0.0382, 0.2494, 0.9558], ["O", 0.7863, 0.8906, 0.5207], ["O", 0.3578, 0.3759, 0.7693], ["O", 0.8254, 0.2258, 0.6256], ["Ti", 0.4116, 0.8374, 0.706], ["Ti", 0.2838, 0.3991, 0.6578], ["O", 0.2031, 0.4531, 0.7098], ["O", 0.1636, 0.6527, 0.7546], ["O", 0.1151, 0.619, 0.6567], ["O", 0.0125, 0.0958, 0.8828], ["O", 0.6318, 0.8525, 0.6197], ["Ti", 0.4929, 0.3216, 0.7481], ["Ti", 0.1223, 0.3994, 0.7597], ["Ti", 0.5925, 0.0658, 0.7159], ["O", 0.6314, 0.1808, 0.8691], ["O", 0.1144, 0.145, 0.6035], ["Ti", 0.3207, 0.2728, 0.9162], ["O", 0.8124, 0.2669, 0.9061], ["O", 0.7807, 0.6005, 0.7535], ["O", 0.4999, 0.1943, 0.7079], ["O", 0.0946, 0.2496, 0.7645], ["O", 0.611, 0.4383, 0.9019], ["O", 0.8226, 0.4944, 0.924], ["O", 0.7344, 0.8712, 0.7202], ["O", 0.3806, 0.9006, 0.4857], ["O", 0.2737, 0.7668, 0.6819], ["O", 0.8435, 0.1971, 0.808], ["O", 0.2711, 0.5949, 0.9492], ["Ti", 0.5332, 0.9784, 0.622], ["Ti", 0.7133, 0.4678, 0.7281], ["O", 0.6884, 0.6181, 0.8641], ["O", 0.4629, 0.0129, 0.8978], ["Ti", 0.8865, 0.8662, 0.5611], ["O", 0.196, 0.6084, 0.5807], ["O", 0.0759, 0.0795, 0.6948], ["O", 0.6785, 0.3113, 0.7443], ["O", 0.9992, 0.7164, 0.8046], ["O", 0.8785, 0.5183, 0.8336], ["Ti", 0.9636, 0.8711, 0.8201], ["Ti", 0.1292, 0.1892, 0.6584], ["O", 0.7644, 0.7267, 0.6665], ["Ti", 0.3592, 0.862, 0.5442], ["O", 0.3707, 0.0437, 0.8218], ["O", 0.7768, 0.3354, 0.5471], ["O", 0.6576, 0.1061, 0.5757], ["O", 0.379, 0.5953, 0.7304], ["O", 0.5252, 0.7323, 0.6986], ["O", 0.8164, 0.878, 0.8095], ["O", 0.3504, 0.8361, 0.7607], ["O", 0.4726, 0.1327, 0.6198], ["Ti", 0.8486, 0.4945, 0.5517], ["O", 0.4521, 0.4022, 0.689], ["Ti", 0.7525, 0.8911, 0.6536], ["Ti", 0.2875, 0.9428, 0.7934], ["Ti", 0.5551, 0.3444, 0.862], ["O", 0.377, 0.3396, 0.9693], ["O", 0.4296, 0.9386, 0.6617], ["Ti", 0.933, 0.3753, 0.9278], ["O", 0.8223, 0.4198, 0.6944], ["O", 0.1851, 0.2431, 0.8844], ["O", 0.7689, 0.5841, 0.5187], ["Ti", 0.1175, 0.7951, 0.9074], ["Ti", 0.4118, 0.5122, 0.7891], ["O", 0.2304, 0.8793, 0.9263], ["O", 0.3916, 0.356, 0.6107], ["O", 0.2659, 0.1346, 0.9457], ["O", 0.2332, 0.7707, 0.5234], ["Ti", 0.299, 0.5819, 0.895], ["O", 0.0609, 0.4583, 0.9161], ["Ti", 0.7524, 0.4843, 0.8691], ["O", 0.4749, 0.9673, 0.5659], ["O", 0.4447, 0.8539, 0.9741], ["O", 0.6555, 0.028, 0.664], ["O", 0.0565, 0.732, 0.9523], ["Ti", 0.4839, 0.262, 0.649], ["O", 0.2509, 0.9698, 0.5632], ["O", 0.6376, 0.5576, 0.6918], ["Ti", 0.5358, 0.9149, 0.9309], ["O", 0.1498, 0.4474, 0.8152], ["O", 0.9517, 0.4268, 0.611], ["O", 0.1729, 0.4001, 0.6189], ["Ti", 0.7037, 0.1511, 0.9247], ["Ti", 0.5127, 0.1204, 0.5463], ["O", 0.2216, 0.0398, 0.7573], ["O", 0.987, 0.8702, 0.8805], ["Ti", 0.4727, 0.5665, 0.6819], ["Ti", 0.6969, 0.2286, 0.7925], ["Ti", 0.1835, 0.6942, 0.8119], ["O", 0.5565, 0.086, 0.4948], ["O", 0.3634, 0.1958, 0.5384], ["Ti", 0.9157, 0.5868, 0.7863], ["O", 0.2788, 0.4253, 0.8936], ["O", 0.5221, 0.9482, 0.7377], ["Ti", 0.2309, 0.6207, 0.7051], ["Ti", 0.4174, 0.3452, 0.5513], ["O", 0.0564, 0.0127, 0.954], ["O", 0.6098, 0.6345, 0.9698], ["O", 0.5501, 0.4699, 0.7615], ["O", 0.8373, 0.0975, 0.958], ["Ti", 0.2007, 0.7342, 0.6217], ["O", 0.5413, 0.6247, 0.619], ["O", 0.692, 0.0827, 0.7603], ["Ti", 0.6786, 0.7212, 0.7222], ["O", 0.167, 0.6656, 0.8739], ["O", 0.5309, 0.2307, 0.7987], ["O", 0.6203, 0.3073, 0.6349], ["Ti", 0.8884, 0.1802, 0.8626], ["O", 0.9906, 0.4786, 0.7566], ["Ti", 0.1228, 0.3853, 0.8692], ["Ti", 0.1345, 0.059, 0.5558], ["Ti", 0.0961, 0.6856, 0.5351], ["O", 0.6086, 0.2261, 0.9593], ["Ti", 0.5883, 0.6466, 0.9087], ["Ti", 0.0802, 0.5228, 0.6098], ["Ti", 0.6782, 0.9083, 0.7823], ["Ti", 0.8961, 0.3391, 0.6524], ["O", 0.1826, 0.8474, 0.8227], ["O", 0.9925, 0.5747, 0.5614], ["O", 0.8052, 0.7384, 0.5822], ["O", 0.272, 0.2461, 0.6724], ["O", 0.9816, 0.3161, 0.8678], ["O", 0.7577, 0.5236, 0.6027], ["Ti", 0.436, 0.6427, 0.5762], ["O", 0.3384, 0.5608, 0.6511], ["Ti", 0.7088, 0.6611, 0.6151]]}, "structure_after_r2scan": {"lattice_angstrom": [[11.782, 0.0, 0.0], [0.0, 11.782, 0.0], [0.0, 0.0, 31.265]], "sites_fractional": [["Ga", 0.0139, 0.0236, 0.4767], ["In", 0.2659, 0.2201, 0.4754], ["Ga", 0.0079, 0.4926, 0.4571], ["In", 0.2565, 0.7688, 0.4576], ["Ga", 0.4881, 0.9807, 0.4598], ["In", 0.7798, 0.2933, 0.4738], ["Ga", 0.4482, 0.4861, 0.4762], ["In", 0.7867, 0.7353, 0.4848], ["As", 0.1262, 0.3506, 0.4237], ["As", 0.3864, 0.1211, 0.4173], ["As", 0.099, 0.8851, 0.4232], ["As", 0.3853, 0.6238, 0.4222], ["As", 0.6052, 0.3798, 0.4313], ["As", 0.8811, 0.1309, 0.4298], ["As", 0.6277, 0.852, 0.4297], ["As", 0.8858, 0.6303, 0.4202], ["Ga", 0.9995, 0.2466, 0.3772], ["In", 0.2441, 0.9981, 0.3754], ["Ga", 0.9975, 0.7516, 0.3749], ["In", 0.2451, 0.4929, 0.3778], ["Ga", 0.5041, 0.2546, 0.3774], ["In", 0.7455, 0.9946, 0.3811], ["Ga", 0.5085, 0.7512, 0.3772], ["In", 0.7424, 0.4987, 0.3793], ["As", 0.1151, 0.125, 0.3297], ["As", 0.385, 0.375, 0.3297], ["As", 0.1151, 0.625, 0.3297], ["As", 0.385, 0.875, 0.3297], ["As", 0.6151, 0.125, 0.3297], ["As", 0.885, 0.375, 0.3297], ["As", 0.6151, 0.625, 0.3297], ["As", 0.885, 0.875, 0.3297], ["Ga", 0.0, 0.0, 0.2826], ["In", 0.25, 0.25, 0.2826], ["Ga", 0.0, 0.5, 0.2826], ["In", 0.25, 0.75, 0.2826], ["Ga", 0.5, 0.0, 0.2826], ["In", 0.75, 0.25, 0.2826], ["Ga", 0.5, 0.5, 0.2826], ["In", 0.75, 0.75, 0.2826], ["As", 0.1151, 0.375, 0.2355], ["As", 0.385, 0.125, 0.2355], ["As", 0.1151, 0.875, 0.2355], ["As", 0.385, 0.625, 0.2355], ["As", 0.6151, 0.375, 0.2355], ["As", 0.885, 0.125, 0.2355], ["As", 0.6151, 0.875, 0.2355], ["As", 0.885, 0.625, 0.2355], ["Ga", 0.0, 0.25, 0.1884], ["In", 0.25, 0.0, 0.1884], ["Ga", 0.0, 0.75, 0.1884], ["In", 0.25, 0.5, 0.1884], ["Ga", 0.5, 0.25, 0.1884], ["In", 0.75, 0.0, 0.1884], ["Ga", 0.5, 0.75, 0.1884], ["In", 0.75, 0.5, 0.1884], ["As", 0.1151, 0.125, 0.1413], ["As", 0.385, 0.375, 0.1413], ["As", 0.1151, 0.625, 0.1413], ["As", 0.385, 0.875, 0.1413], ["As", 0.6151, 0.125, 0.1413], ["As", 0.885, 0.375, 0.1413], ["As", 0.6151, 0.625, 0.1413], ["As", 0.885, 0.875, 0.1413], ["Ga", 0.007, 0.9982, 0.0951], ["In", 0.259, 0.237, 0.0918], ["Ga", 0.0002, 0.5037, 0.093], ["In", 0.2448, 0.7533, 0.0924], ["Ga", 0.4986, 0.0003, 0.0932], ["In", 0.7427, 0.2561, 0.0939], ["Ga", 0.5032, 0.4982, 0.0953], ["In", 0.7586, 0.7404, 0.0953], ["As", 0.1175, 0.3717, 0.0489], ["As", 0.3856, 0.1067, 0.0385], ["As", 0.1196, 0.8847, 0.0418], ["As", 0.3841, 0.6159, 0.0498], ["As", 0.611, 0.382, 0.0429], ["As", 0.8789, 0.1173, 0.0532], ["As", 0.6169, 0.8635, 0.0524], ["As", 0.8841, 0.6261, 0.041], ["Ga", 0.9706, 0.2627, 0.0117], ["In", 0.2702, 0.9599, 0.9805], ["Ga", 0.9737, 0.783, 0.999], ["In", 0.2732, 0.4692, 0.0028], ["Ga", 0.4904, 0.2573, 0.9972], ["In", 0.7556, 0.9799, 0.0062], ["Ga", 0.5101, 0.7316, 0.0062], ["In", 0.742, 0.5073, 0.9914], ["O", 0.904, 0.4174, 0.4907], ["O", 0.6658, 0.3633, 0.8333], ["O", 0.303, 0.6131, 0.8217], ["O", 0.5811, 0.9688, 0.8246], ["O", 0.9621, 0.7468, 0.5224], ["Ti", 0.6936, 0.2651, 0.5878], ["O", 0.3476, 0.3729, 0.4923], ["O", 0.7938, 0.0454, 0.8825], ["O", 0.0083, 0.2717, 0.6786], ["O", 0.3403, 0.7582, 0.5937], ["O", 0.0781, 0.8057, 0.5991], ["O", 0.1114, 0.5856, 0.4847], ["O", 0.6356, 0.7597, 0.7801], ["O", 0.4413, 0.5129, 0.5371], ["O", 0.6387, 0.9969, 0.953], ["O", 0.1311, 0.1179, 0.5014], ["Ti", 0.0928, 0.1055, 0.7554], ["O", 0.5911, 0.7948, 0.9041], ["O", 0.054, 0.9801, 0.7903], ["O", 0.8475, 0.9154, 0.6204], ["O", 0.4702, 0.748, 0.5292], ["O", 0.9907, 0.9745, 0.5347], ["Ti", 0.0978, 0.1335, 0.9254], ["O", 0.428, 0.6296, 0.8988], ["Ti", 0.4762, 0.0649, 0.8446], ["O", 0.8649, 0.8732, 0.9693], ["O", 0.4546, 0.4383, 0.8401], ["O", 0.4145, 0.2342, 0.8829], ["O", 0.542, 0.2957, 0.5526], ["Ti", 0.9025, 0.983, 0.9246], ["O", 0.8721, 0.368, 0.9868], ["O", 0.0227, 0.2423, 0.9551], ["O", 0.7804, 0.8704, 0.5282], ["O", 0.3293, 0.3658, 0.7745], ["O", 0.8229, 0.2499, 0.6204], ["Ti", 0.3937, 0.8333, 0.7092], ["Ti", 0.264, 0.393, 0.658], ["O", 0.1812, 0.448, 0.7096], ["O", 0.1413, 0.6423, 0.7562], ["O", 0.1082, 0.6232, 0.6571], ["O", 0.9985, 0.0917, 0.8804], ["O", 0.6157, 0.857, 0.6174], ["Ti", 0.4627, 0.295, 0.7516], ["Ti", 0.1059, 0.4095, 0.7613], ["Ti", 0.5719, 0.0536, 0.7179], ["O", 0.6152, 0.1743, 0.8631], ["O", 0.0923, 0.1319, 0.604], ["Ti", 0.3038, 0.2685, 0.9175], ["O", 0.7952, 0.2619, 0.9053], ["O", 0.7547, 0.5861, 0.7523], ["O", 0.4747, 0.1779, 0.7086], ["O", 0.0799, 0.2615, 0.7682], ["O", 0.5962, 0.4402, 0.9068], ["O", 0.81, 0.4902, 0.9239], ["O", 0.7152, 0.8672, 0.7206], ["O", 0.3628, 0.9078, 0.4847], ["O", 0.264, 0.7565, 0.681], ["O", 0.8173, 0.1909, 0.809], ["O", 0.255, 0.5885, 0.956], ["Ti", 0.5103, 0.9719, 0.6234], ["Ti", 0.6792, 0.4525, 0.7317], ["O", 0.6729, 0.6132, 0.8645], ["O", 0.4585, 0.0155, 0.9003], ["Ti", 0.8867, 0.8446, 0.5653], ["O", 0.178, 0.6086, 0.5814], ["O", 0.0857, 0.0666, 0.6995], ["O", 0.6287, 0.3019, 0.7537], ["O", 0.9698, 0.7027, 0.8061], ["O", 0.8542, 0.4991, 0.831], ["Ti", 0.9705, 0.8603, 0.8201], ["Ti", 0.1135, 0.1741, 0.659], ["O", 0.7404, 0.7166, 0.6687], ["Ti", 0.3468, 0.8623, 0.5427], ["O", 0.3407, 0.9969, 0.8302], ["O", 0.7641, 0.3278, 0.5389], ["O", 0.6507, 0.1234, 0.576], ["O", 0.3494, 0.5912, 0.7395], ["O", 0.5064, 0.7166, 0.7056], ["O", 0.8278, 0.8954, 0.8045], ["O", 0.3002, 0.8513, 0.7567], ["O", 0.458, 0.127, 0.6194], ["Ti", 0.8301, 0.4848, 0.5429], ["O", 0.4236, 0.3781, 0.6947], ["Ti", 0.7314, 0.8811, 0.6535], ["Ti", 0.2351, 0.9398, 0.7955], ["Ti", 0.5404, 0.3378, 0.8703], ["O", 0.3656, 0.3349, 0.9694], ["O", 0.4078, 0.926, 0.6625], ["Ti", 0.9143, 0.3687, 0.9287], ["O", 0.7874, 0.3765, 0.7056], ["O", 0.1687, 0.2433, 0.8846], ["O", 0.7473, 0.5814, 0.5145], ["Ti", 0.1076, 0.7911, 0.906], ["Ti", 0.3888, 0.4988, 0.7937], ["O", 0.2231, 0.8726, 0.9244], ["O", 0.3766, 0.3556, 0.6123], ["O", 0.2494, 0.1289, 0.945], ["O", 0.2193, 0.7633, 0.5218], ["Ti", 0.2823, 0.5773, 0.902], ["O", 0.0447, 0.4527, 0.9181], ["Ti", 0.734, 0.4791, 0.87], ["O", 0.4616, 0.9679, 0.5654], ["O", 0.4337, 0.8492, 0.9744], ["O", 0.6343, 0.0207, 0.6655], ["O", 0.0441, 0.7324, 0.9511], ["Ti", 0.4665, 0.2565, 0.6502], ["O", 0.2382, 0.964, 0.5642], ["O", 0.6163, 0.5341, 0.6887], ["Ti", 0.5251, 0.9103, 0.9318], ["O", 0.1216, 0.4715, 0.8182], ["O", 0.935, 0.471, 0.6404], ["O", 0.1508, 0.3978, 0.6192], ["Ti", 0.6906, 0.1378, 0.9229], ["Ti", 0.5042, 0.1246, 0.549], ["O", 0.2351, 0.0787, 0.7645], ["O", 0.9733, 0.866, 0.8793], ["Ti", 0.453, 0.5418, 0.6992], ["Ti", 0.6656, 0.2083, 0.8012], ["Ti", 0.1598, 0.6598, 0.8152], ["O", 0.5455, 0.0868, 0.4973], ["O", 0.3531, 0.1987, 0.5395], ["Ti", 0.8899, 0.5762, 0.7855], ["O", 0.2637, 0.4224, 0.8947], ["O", 0.5017, 0.9336, 0.739], ["Ti", 0.2119, 0.6184, 0.7055], ["Ti", 0.4024, 0.3481, 0.552], ["O", 0.0434, 0.0048, 0.9514], ["O", 0.6022, 0.6357, 0.9701], ["O", 0.5178, 0.4747, 0.7576], ["O", 0.8244, 0.095, 0.9567], ["Ti", 0.1908, 0.733, 0.6206], ["O", 0.5665, 0.6345, 0.6036], ["O", 0.6759, 0.0748, 0.7604], ["Ti", 0.6615, 0.7158, 0.7236], ["O", 0.1511, 0.6506, 0.8793], ["O", 0.4903, 0.191, 0.7973], ["O", 0.6026, 0.3007, 0.6379], ["Ti", 0.8752, 0.1774, 0.8625], ["O", 0.9697, 0.4771, 0.7533], ["Ti", 0.1053, 0.3881, 0.8711], ["Ti", 0.1184, 0.0486, 0.5562], ["Ti", 0.0899, 0.6645, 0.5325], ["O", 0.5897, 0.22, 0.9533], ["Ti", 0.5741, 0.6434, 0.91], ["Ti", 0.0596, 0.5205, 0.6126], ["Ti", 0.6795, 0.9055, 0.7834], ["Ti", 0.8803, 0.3403, 0.6606], ["O", 0.1519, 0.8163, 0.8263], ["O", 0.9812, 0.5396, 0.56], ["O", 0.8134, 0.7074, 0.5873], ["O", 0.2527, 0.2391, 0.6703], ["O", 0.9669, 0.3136, 0.8674], ["O", 0.7496, 0.4818, 0.5968], ["Ti", 0.4461, 0.6509, 0.5693], ["O", 0.3348, 0.5484, 0.6602], ["Ti", 0.7169, 0.6243, 0.6166]]}, "definitions": "The barrier for holes is the channel's valence edge less the insulator's, and that for electrons is the insulator's conduction edge less the channel's. By our own rule, the glass's valence edge passes over one filled level for every 20 anions, which in oxides usually puts it 0.2 to 0.7 eV under the highest, and with nitrogen can put it further. Its conduction edge passes over up to as many empty levels that are spread over fewer than ten atoms.", "run_times": ["r²SCAN and HSE06 on the channel's crystal in our DFT code (8 atoms): 279 s on 16 vCPUs (AMD EPYC).", "melt, quench and vibrations of the glass with PET-MAD, 6 runs (105 atoms): 1,273 to 3,228 s each on 4 vCPUs (AMD EPYC, Intel Xeon).", "r²SCAN relaxation of the glass in our DFT code, 6 runs (105 atoms): 143 to 1,404 s each on 16 vCPUs (AMD EPYC, Intel Xeon).", "levels of the glass in our DFT code, once with HSE06 and twice with dielectric-dependent PBE0, 6 runs (105 atoms): 282 to 732 s each on 16 vCPUs (AMD EPYC).", "melt and quench of the insulator on the channel with PET-MAD, 10 runs (244 atoms): 633 to 1,778 s each on 16 vCPUs (AMD EPYC, Intel Xeon).", "r²SCAN relaxation of the stack in our DFT code, 10 runs (244 atoms): 227 to 1,178 s each on 16 vCPUs (AMD EPYC, Intel Xeon)."]}